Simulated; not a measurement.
{"material": "amorphous Si₆₇H₃₃ at 1.901 g/cm³", "family": "covalent amorphous films", "design": {"base": "Si", "second": "H", "second_percent": 33, "third": null, "third_percent": 0, "fourth": null, "fourth_percent": 0, "packing": 88}, "nominal_atomic_percent": {"H": 33.0, "Si": 67.0}, "method": "One cell of this glass, which learned potentials quenched from the melt and DFT then relaxed. One cell's values scatter about the glass's. Springs hindered gas molecules from forming while it was hot, and where there is Si they also hinder any O from bonding to C or H. The density is an input. So fast a quench leaves far more dangling bonds than a real film has, and the composition may really crystallise or unmix. VASP then calculated the cells in r²SCAN+rVV10 at one k-point, without spin. A cell counts as relaxed if no force is over 0.15 eV/Å. A learned potential proposes how the ions follow a strain or a field, and directions in which it slides are pinned. That can leave one cell's modulus a fifth too high. The moduli are Voigt's averages, an upper bound. Neighbours are counted within 0.4 Å of the sum of their covalent radii but not across four-membered rings, and their means are over the atoms other than hydrogen. The mean bond length averages each kind of bond's median, and leaves out bonds to hydrogen. The formation energy is from the elements' crystals and molecules, whose runs had their own cutoff and k-meshes, with no correction. The electrons' responses are plain r²SCAN's. The spectrum is of independent electrons on a finer mesh, with the empty bands raised by HSE06's shift. The index is at 633 nm, from ε∞ in a finite field, with that spectrum's dispersion. A defect's absorption can pull a cell's index below √ε∞.", "check_against_measurements": {"summary": "Against measurements on deposited films, at their measured densities, this method's mean error, and its root-mean-square error in a change, were: Young's modulus 15% high and 31% (9 cases, and 4 with no value); index 31% high and 76% (10 cases, and 7 with no value); dielectric constant κ 4% low and 23% (13 cases, and 1 with no value). Over amorphous materials of all sorts, they were 1% high and 2% for 50 bond lengths, and 1% high and 13% for 53 coordination numbers. The index did no better than predicting no change. No formation energy or thermal conductivity was compared.", "properties": {"Young's modulus": {"bar": "missed, with an error in a change of 31%, against a bar of 22% and 143% for predicting no change", "least_change_taken_as_resolved": "37%"}, "dielectric constant κ": {"bar": "missed, with an error in a change of 23%, against a bar of 15% and 40% for predicting no change", "least_change_taken_as_resolved": "27%"}, "mean bond length": {"bar": "missed, with an error in a change of 2.7% among films, against a bar of 2% and 22% for predicting no change", "least_change_taken_as_resolved": "4%"}, "mean coordination number": {"bar": "missed, with an error in a change of 13% (15% among films), against a bar of 10% and 69% for predicting no change", "least_change_taken_as_resolved": "17%"}}, "failed": {"refractive index": "an error in a change of 76%, against a bar of 3.5% and 18% for predicting no change"}}, "atoms_in_the_cell": {"H": 42, "Si": 86}, "density_g_per_cm3": 1.901, "youngs_modulus_gpa": 59.65, "mean_coordination": 3.988, "mean_bond_length_angstrom": 2.348, "formation_energy_ev_per_atom": 0.193, "pressure_gpa": 0.812, "bulk_modulus_gpa": 40.268, "shear_modulus_gpa": 23.801, "hse06_gap_between_levels_at_gamma_ev": 0.323, "failures": ["It gave no response to a field. Its gap in r²SCAN is under 0.25 eV, which is too narrow for a finite field."], "structure_from_the_learned_potential": {"cubic_cell_side_angstrom": 12.9, "positions_angstrom": {"H": [[0.86, 8.272, 9.421], [4.283, 5.289, 12.741], [5.75, 11.112, 5.943], [3.97, 11.119, 12.677], [0.106, 10.784, 5.07], [0.261, 11.89, 7.073], [4.783, 1.34, 0.892], [6.734, 8.448, 12.261], [2.594, 3.927, 6.671], [2.711, 9.507, 12.758], [6.502, 5.383, 10.698], [12.164, 8.641, 7.191], [5.228, 2.76, 6.336], [9.478, 12.557, 8.463], [10.19, 6.004, 5.526], [2.615, 6.954, 12.898], [3.917, 11.276, 7.133], [2.426, 1.049, 5.629], [0.897, 7.102, 5.706], [12.342, 6.621, 7.13], [3.207, 3.193, 12.695], [6.145, 2.159, 3.671], [2.792, 11.781, 3.979], [2.225, 10.081, 5.568], [3.325, 5.98, 7.646], [3.902, 11.049, 10.824], [5.068, 1.21, 8.258], [3.071, 4.538, 10.684], [12.586, 2.471, 7.403], [1.083, 2.8, 11.141], [3.114, 6.903, 10.686], [2.393, 4.884, 2.401], [1.915, 0.091, 11.9], [6.591, 1.032, 6.293], [2.149, 9.974, 9.666], [4.113, 0.647, 11.442], [6.177, 9.564, 10.699], [4.835, 0.672, 4.954], [11.357, 0.41, 7.649], [10.666, 3.163, 8.748], [12.258, 0.0, 9.657], [3.485, 2.507, 9.459]], "Si": [[8.812, 2.631, 5.183], [1.193, 6.789, 0.405], [11.697, 5.494, 7.858], [8.98, 7.965, 7.54], [7.824, 7.11, 4.073], [12.273, 0.333, 0.981], [9.672, 3.306, 9.853], [4.554, 5.254, 8.084], [2.363, 1.935, 2.532], [7.528, 8.362, 2.116], [1.839, 6.369, 4.801], [10.572, 0.258, 12.251], [11.085, 2.923, 4.74], [10.866, 6.544, 0.517], [10.894, 9.308, 7.595], [4.776, 10.342, 7.919], [5.247, 8.188, 7.015], [4.939, 11.335, 0.866], [9.177, 9.154, 10.98], [7.289, 10.548, 10.74], [1.576, 4.055, 5.581], [7.959, 2.193, 1.124], [11.619, 6.128, 2.677], [7.905, 4.01, 6.871], [7.601, 2.807, 8.947], [0.309, 2.433, 1.423], [4.113, 0.436, 1.881], [7.527, 3.013, 3.25], [10.524, 8.826, 0.117], [6.432, 10.294, 4.901], [6.7, 12.043, 12.415], [5.554, 0.614, 3.659], [1.211, 9.42, 2.643], [7.454, 12.172, 3.959], [12.838, 8.647, 12.528], [11.927, 11.942, 10.749], [4.297, 7.804, 10.696], [8.654, 11.939, 7.377], [5.357, 9.185, 1.692], [5.522, 7.726, 12.746], [11.501, 12.419, 2.99], [0.036, 3.175, 12.135], [6.247, 0.845, 9.096], [10.45, 9.334, 4.253], [11.682, 6.131, 10.133], [12.408, 3.705, 6.581], [10.744, 2.485, 11.759], [10.133, 7.029, 4.242], [12.631, 5.436, 12.161], [0.794, 12.125, 12.38], [5.773, 7.055, 9.019], [12.249, 0.934, 4.695], [9.23, 11.903, 2.463], [8.148, 7.361, 9.622], [4.08, 7.191, 5.081], [6.263, 3.917, 10.544], [9.837, 3.486, 0.778], [12.394, 10.426, 3.76], [5.614, 4.201, 6.282], [6.765, 11.474, 8.634], [1.479, 10.127, 0.416], [5.585, 0.88, 11.354], [8.965, 5.445, 12.786], [2.708, 10.305, 4.181], [6.86, 5.248, 3.038], [3.555, 3.969, 2.627], [0.892, 7.054, 2.722], [1.561, 1.811, 4.677], [9.416, 5.57, 10.471], [6.228, 2.799, 12.549], [11.039, 9.966, 9.799], [12.535, 8.287, 10.265], [4.038, 3.835, 9.81], [4.905, 5.13, 4.235], [9.515, 5.792, 7.046], [9.487, 9.618, 2.092], [7.096, 6.335, 0.951], [3.616, 9.926, 9.905], [4.34, 3.926, 0.433], [8.568, 0.029, 0.529], [10.259, 10.865, 6.084], [4.635, 9.129, 3.869], [11.91, 12.497, 6.539], [7.935, 0.578, 5.836], [7.317, 8.42, 5.966], [11.512, 3.758, 2.538]]}}, "structure_relaxed_by_dft": {"cubic_cell_side_angstrom": 12.9, "positions_angstrom": {"H": [[0.893, 8.234, 9.43], [4.321, 5.293, 12.723], [5.783, 11.116, 5.951], [4.008, 11.069, 12.696], [0.16, 10.865, 5.053], [0.206, 11.956, 7.09], [4.805, 1.34, 0.917], [6.79, 8.484, 12.312], [2.515, 3.956, 6.649], [2.771, 9.529, 12.767], [6.552, 5.346, 10.639], [12.166, 8.669, 7.14], [5.095, 2.713, 6.327], [9.46, 12.524, 8.495], [10.684, 6.287, 5.568], [2.617, 6.918, 12.851], [3.944, 11.262, 7.123], [2.37, 1.132, 5.656], [0.86, 7.161, 5.672], [12.131, 6.687, 7.125], [3.18, 3.195, 12.723], [6.086, 2.144, 3.706], [2.753, 11.761, 4.032], [2.223, 9.972, 5.57], [3.237, 5.985, 7.641], [4.007, 11.022, 10.846], [5.038, 1.169, 8.243], [3.055, 4.506, 10.728], [12.532, 2.531, 7.351], [1.079, 2.792, 11.112], [3.13, 6.888, 10.7], [2.393, 4.887, 2.388], [1.949, 0.125, 11.903], [6.588, 1.068, 6.264], [2.18, 9.979, 9.729], [4.086, 0.614, 11.505], [6.235, 9.497, 10.675], [4.823, 0.514, 4.974], [11.258, 0.49, 7.595], [10.647, 3.091, 8.732], [12.32, 0.075, 9.643], [3.464, 2.465, 9.49]], "Si": [[8.785, 2.668, 5.176], [1.199, 6.781, 0.38], [11.544, 5.52, 7.83], [8.955, 8.008, 7.562], [7.952, 7.054, 4.114], [12.289, 0.349, 0.957], [9.666, 3.25, 9.852], [4.464, 5.249, 8.086], [2.379, 1.926, 2.529], [7.62, 8.326, 2.155], [1.805, 6.406, 4.78], [10.589, 0.238, 12.235], [11.051, 2.977, 4.71], [10.805, 6.552, 0.47], [10.899, 9.311, 7.588], [4.781, 10.311, 7.914], [5.261, 8.149, 7.012], [4.977, 11.309, 0.886], [9.266, 9.184, 11.031], [7.332, 10.508, 10.726], [1.512, 4.115, 5.546], [7.934, 2.178, 1.1], [11.609, 6.174, 2.616], [7.807, 3.98, 6.9], [7.579, 2.72, 8.939], [0.324, 2.45, 1.399], [4.135, 0.421, 1.888], [7.516, 3.025, 3.227], [10.588, 8.866, 0.137], [6.451, 10.289, 4.9], [6.709, 12.014, 12.399], [5.562, 0.584, 3.682], [1.221, 9.431, 2.615], [7.478, 12.164, 3.953], [12.883, 8.663, 12.512], [11.975, 11.986, 10.711], [4.332, 7.77, 10.693], [8.649, 11.955, 7.37], [5.44, 9.157, 1.714], [5.564, 7.724, 12.74], [11.514, 12.445, 2.966], [0.036, 3.187, 12.103], [6.197, 0.788, 9.106], [10.505, 9.342, 4.227], [11.658, 6.127, 10.109], [12.333, 3.775, 6.541], [10.747, 2.468, 11.761], [10.277, 7.016, 4.337], [12.601, 5.453, 12.142], [0.829, 12.143, 12.364], [5.773, 6.988, 8.991], [12.209, 0.977, 4.675], [9.242, 11.931, 2.447], [8.134, 7.396, 9.665], [4.062, 7.184, 5.086], [6.25, 3.889, 10.499], [9.832, 3.471, 0.79], [12.435, 10.473, 3.754], [5.519, 4.147, 6.312], [6.77, 11.435, 8.626], [1.52, 10.14, 0.394], [5.556, 0.847, 11.37], [8.939, 5.392, 12.75], [2.71, 10.272, 4.193], [6.877, 5.266, 3.038], [3.564, 3.977, 2.622], [0.889, 7.064, 2.684], [1.516, 1.862, 4.668], [9.372, 5.539, 10.377], [6.213, 2.792, 12.52], [11.077, 10.002, 9.788], [12.549, 8.282, 10.249], [3.996, 3.812, 9.814], [4.917, 5.123, 4.253], [9.199, 5.709, 7.676], [9.535, 9.648, 2.102], [7.124, 6.338, 0.948], [3.657, 9.904, 9.932], [4.338, 3.931, 0.427], [8.574, 0.026, 0.496], [10.241, 10.861, 6.064], [4.652, 9.114, 3.866], [11.853, 12.541, 6.528], [7.939, 0.599, 5.826], [7.336, 8.395, 5.941], [11.531, 3.783, 2.517]]}}, "run_times": ["melt and quenches on learned NEPs in LAMMPS, and an anneal on PET-MAD-S 1.6, 6 runs (128 to 132 atoms): 7,434 to 8,488 s each on 4 vCPUs (AMD EPYC).", "r²SCAN+rVV10 relaxation in VASP, 6 runs (128 to 132 atoms): 387 to 1,343 s each on 16 vCPUs (AMD EPYC, Intel Xeon).", "r²SCAN response to a field in VASP, 3 runs (128 to 132 atoms): 554 to 1,686 s each on 16 vCPUs (AMD EPYC, Intel Xeon).", "r²SCAN+rVV10 force constants in VASP, 3 runs (128 to 132 atoms): 278 to 1,296 s each on 16 vCPUs (AMD EPYC, Intel Xeon).", "r²SCAN+rVV10 elastic constants in VASP, 6 runs (128 to 132 atoms): 697 to 3,019 s each on 16 vCPUs (AMD EPYC).", "HSE06 levels in VASP, 4 runs (128 to 132 atoms): 87 to 153 s each on 16 vCPUs (AMD EPYC).", "r²SCAN optical spectrum in VASP, 4 runs (128 to 132 atoms): 312 to 379 s each on 16 vCPUs (AMD EPYC).", "r²SCAN response to a field in VASP (again, by damped steps, as the Born charges had missed their sum rule) (132 atoms): 3,587 s on 16 vCPUs (AMD EPYC).", "r²SCAN response to a field in VASP, with no result: 95 s on 16 vCPUs (AMD EPYC)."]}